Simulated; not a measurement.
{"material": "amorphous Ga₂₀Ge₁₆S₅₀Se₁₄", "nominal_atomic_percent": {"Ga": 20.0, "Ge": 16.0, "S": 50.0, "Se": 14.0}, "how_its_cells_were_made": "A learned potential (a NEP) cooled 6 melts of about 100 atoms (starting temperature 1200 K) at 0.7 K/ps, under 0.3 GPa, and another, PET-MAD, annealed them. VASP, in r²SCAN+rVV10 without spin, then relaxed each glass's atoms and volume at 0 K. The melts were cooled under a load, which was chosen to bring six trial glasses near their measured densities. So fast a quench leaves more disorder than a real glass has, and the composition may really crystallise or unmix.", "cell": "Number 1 of 6. One cell's values scatter about the glass's.", "atoms_in_the_cell": {"Ga": 20, "Ge": 16, "S": 50, "Se": 14}, "structure": {"method": "A learned potential's quench, last relaxed in r²SCAN+rVV10 by our DFT code.", "cubic_cell_side_angstrom": 13.594, "positions_angstrom": {"Ga": [[6.89, 13.43, 3.19], [9.72, 12.13, 2.32], [3.32, 8.99, 8.01], [12.66, 2.17, 7.07], [10.04, 0.94, 10.01], [2.17, 7.54, 5.13], [13.51, 4.9, 4.3], [6.82, 9.35, 7.97], [12.85, 3.61, 10.69], [0.78, 10.52, 10.31], [0.54, 0.24, 11.77], [1.62, 10.13, 3.25], [7.02, 10.39, 1.37], [5.12, 6.1, 7.16], [10.21, 5.2, 2.71], [8.02, 6.59, 8.06], [3.76, 12.66, 10.69], [4.93, 7.18, 10.95], [3.45, 13.08, 2.77], [13.28, 3.71, 0.62]], "Ge": [[9.7, 8.47, 1.25], [11.21, 5.88, 6.4], [11.34, 1.87, 3.61], [7.87, 3.37, 11.57], [8.16, 10.6, 5.03], [4.68, 2.53, 2.81], [2.19, 5.06, 11.8], [10.41, 9.14, 7.54], [5.32, 4.72, 0.04], [2.53, 1.08, 8.6], [1.18, 11.12, 6.44], [1.92, 11.15, 0.03], [4.8, 2.52, 6.34], [11.61, 11.42, 10.17], [7.06, 0.88, 8.68], [10.69, 5.77, 12.64]], "S": [[2.69, 7.09, 11.01], [2.67, 10.69, 11.53], [9.86, 9.14, 5.43], [9.45, 1.95, 11.92], [10.95, 4.2, 0.71], [3.45, 1.32, 1.43], [0.5, 12.79, 0.15], [6.68, 7.67, 6.43], [4.67, 4.7, 2.17], [5.79, 12.9, 11.57], [11.97, 7.52, 7.71], [8.31, 9.35, 13.42], [3.56, 12.69, 8.44], [13.53, 12.67, 9.84], [2.52, 1.05, 10.95], [11.67, 2.45, 9.11], [1.33, 4.05, 10.01], [7.19, 11.24, 6.91], [1.14, 5.34, 0.18], [4.0, 3.8, 12.1], [8.66, 6.74, 2.31], [6.93, 12.56, 9.9], [0.95, 0.92, 7.08], [13.04, 4.46, 6.56], [11.72, 0.82, 5.52], [2.96, 6.85, 7.26], [5.13, 12.41, 4.03], [9.13, 0.78, 7.98], [7.72, 12.56, 1.18], [3.4, 2.19, 4.64], [6.08, 5.91, 9.28], [3.63, 10.43, 6.15], [7.01, 3.28, 0.02], [1.15, 9.47, 8.38], [6.82, 2.08, 3.17], [7.15, 9.46, 3.46], [3.96, 11.83, 0.71], [8.84, 12.66, 4.43], [1.5, 12.32, 3.63], [12.25, 5.72, 11.11], [9.29, 5.02, 7.01], [8.79, 8.54, 9.07], [11.73, 6.4, 4.17], [11.2, 11.16, 7.95], [3.6, 2.99, 8.16], [10.28, 12.66, 11.3], [11.4, 7.6, 0.1], [9.82, 3.42, 4.05], [6.02, 0.72, 6.68], [10.8, 10.13, 2.31]], "Se": [[6.33, 2.8, 9.84], [1.97, 5.76, 3.67], [6.02, 4.43, 5.79], [5.88, 6.98, 13.15], [13.51, 2.85, 2.95], [4.8, 9.74, 0.69], [8.69, 5.64, 11.33], [0.3, 9.14, 5.06], [12.44, 9.56, 11.28], [12.7, 2.03, 12.52], [11.14, 0.4, 1.79], [3.81, 9.17, 4.3], [1.24, 9.19, 1.1], [5.05, 9.43, 9.64]]}}, "density": {"method": "The volume that VASP's r²SCAN+rVV10 gave after the learned potential's quench.", "known_error": "It was about 4% under the measured density in 32 chalcogenide glasses and films.", "g_per_cm3": 3.48}, "thermal_conductivity": {"method": "Calculated by the harmonic theory of Allen and Feldman, in r²SCAN+rVV10 without spin, by our plane-wave PAW DFT code. That relaxed the cell's atoms again at its volume, to 0.003 eV/Å, and found its force constants by perturbation theory, at 420 eV and Γ. They were interpolated to 4×4×4 wavevectors, with the long-ranged forces of the Born charges. A mode's diffusivity sums its couplings to the others by the heat flux, and we gave that sum's delta function a Gaussian's standard deviation of 0.61 meV, which is four spacings of the lower half of the modes. The modes have Bose–Einstein statistics, and the structure is frozen at every temperature. Anharmonicity, the long free paths of sound waves, any electrons' heat and a film's interfaces are left out.", "known_error": "It usually reads low, and it failed its check on changes. For about 35 chalcogenide glasses and films at room temperature, it gave a median of about 0.75 of the measured value, and 0.6 to 1.15 for eight in ten. Most bulk selenides read about 0.7, as did Ge₂Sb₂Te₅, the best-measured film, while one laboratory's films and two Te-rich glasses mostly read high. It followed the changes among bulk Ge–Ga–Se glasses, but among like tellurides it did worse than assuming none. Other temperatures are unchecked, and many such glasses soften or crystallise below 600 K.", "at_300_k_w_per_m_k": 0.243, "along_x_y_and_z_at_300_k_w_per_m_k": [0.259, 0.234, 0.236], "by_temperature_w_per_m_k": {"100 K": 0.192, "150 K": 0.217, "200 K": 0.23, "250 K": 0.238, "300 K": 0.243, "400 K": 0.248, "500 K": 0.25, "600 K": 0.252}}, "dielectric_response": {"method": "Perturbation theory in r²SCAN+rVV10 by our DFT code, on one shifted k-point, with the ions' part from the harmonic modes at Γ. One soft mode can dominate that part in a cell.", "known_error": "These weren't checked against measurements, and defect levels in a quenched cell's gap can inflate them. In 99 chalcogenide cells the electronic constant was a median 6% above that of a method in VASP, and the static one 9%.", "electronic_dielectric_constant": 5.57, "static_dielectric_constant": 8.98, "mean_born_charges_e": {"Ga": 2.49, "Ge": 2.78, "S": -1.56, "Se": -1.15}}, "run_times": ["r²SCAN+rVV10 relaxation, perturbation theory with a field and Allen–Feldman sums in our DFT code (100 atoms): 1,977 s on 16 vCPUs (AMD EPYC)."]}